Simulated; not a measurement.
{"formula": "SnSe5", "space_group": "C2/m", "property": "effective masses", "method": {"name": "r²SCAN+rVV10 without spin–orbit coupling or phonons, as the bare bands' conductivity masses, averaged over each edge's carriers at 300 K", "program": "The DFT code and BoltzTraP2 26.3.1", "known_error": "In our tests against HSE06 with spin–orbit coupling, r²SCAN's mean masses were 8% off for the electrons of 12 semiconductors and 13% off for the holes of nine, which were mostly too light."}, "notes": ["The layers lie in the bc plane.", "A carrier's mass is the harmonic mean over directions.", "The distance to the next band is the least at one k-point, among the states within 0.1 eV of the edge.", "Coordinates of k are in the reciprocal axes of the conventional cell."], "caution": "The crystal's structure or ground state is in some doubt; see the notes after the results.", "structure": {"cell": {"a": 12.601, "b": 3.793, "c": 6.462, "beta": 100.25}, "sites": [["Sn", "2a", 0, 0, 0], ["Se", "2d", 0, 0.5, 0.5], ["Se", "4i", 0.127, 0, 0.3845], ["Se", "4i", 0.372, 0, 0.1244]], "relaxed_in": "r²SCAN+rVV10", "starting_structure": "a calculated one from the Open Quantum Materials Database"}, "values": {"electron_mass_mₑ": 0.31, "electron_masses_by_direction_mₑ": {"normal to the ab plane": 0.21, "along b": 0.38, "along a": 0.44}, "electron_mass_within_layers_mₑ": 0.27, "electron_density_of_states_mass_mₑ": 0.51, "effective_density_of_conduction_states_at_300_K_per_cm3": 9e+18, "conduction_bottom_at": "near k = (0, 0.51, 0.5)", "distance_to_the_next_conduction_band_eV": 1.25, "hole_mass_mₑ": 0.57, "hole_masses_by_direction_mₑ": {"along b": 0.34, "at 29° from the normal to the bc plane": 0.74, "at 29° from c": 0.97}, "hole_mass_within_layers_mₑ": 0.5, "hole_density_of_states_mass_mₑ": 1.4, "effective_density_of_valence_states_at_300_K_per_cm3": 4.2e+19, "valence_top_at": "near k = (0, 0.17, 0.5)", "distance_to_the_next_valence_band_eV": 0.16}, "ground_state": {"method": "r²SCAN+rVV10", "program": "dft", "energy_above_hull_meV_per_atom": 102, "magnetic_order": "none"}, "notes_on_the_results": {"notes": ["The remaining notes are on the crystal's structure and ground state.", "The crystal's relaxation began in space group P-1 with 6 atoms in the primitive cell, and ended within 0.03 Å of the higher symmetry of space group C2/m.", "In r²SCAN+rVV10, a gap as narrow as this crystal's is often half the real one, or less."]}, "run_times": {"this_property": ["r²SCAN+rVV10 single point with band energies, 5 runs (6 atoms, 168 k-points): from 8 s (bands at 199 k-points) to 9 s (bands at 320 k-points) on 16 vCPUs (AMD EPYC), summing to 44 s.", "r²SCAN+rVV10 single point with band energies (6 atoms, 168 k-points, bands at 1 k-point): 14 s on 4 vCPUs (AMD EPYC).", "BoltzTraP2, band interpolation and Boltzmann transport (6 atoms, 4 bands, 698 irreducible k-points): 13 s on 4 vCPUs (Intel Xeon).", "Together these used 14 vCPU-minutes."]}}